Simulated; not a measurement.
{"formula": "FeAu4", "space_group": "I4/mmm", "property": "electric field gradients and quadrupole couplings", "method": {"name": "r²SCAN", "program": "dft", "known_error": "In our tests on 74 crystals, none a known magnet or with a U, 83 quadrupole couplings lay typically 10% from the measured ones, but small ones can be far off, and in four salts with nearly degenerate d orbitals Fe's Mössbauer splittings were mostly 1.6 to 3 times too large."}, "notes": ["Spin–orbit coupling is left out, which can move the gradients at and beside Au. In our tests it moved some heavy elements' by next to nothing, and Bi's in Bi₂Se₃ by over half.", "The gradients are those of the magnetic state, whose order, uneven filling of the orbitals or slight distortion can give a site a gradient or an asymmetry that the structure's symmetry forbids. An NQR line leaves out the hyperfine field of that order, which would split it.", "The remaining notes are on the crystal's structure and ground state.", "r²SCAN puts the magnetic metals Cr, Fe and Co too low in energy beside many of their compounds, so one that has been made can seem unstable, most of all where that element is among its competing phases.", "r²SCAN can give a metal moments that are too large, or that the real one lacks, and can choose the wrong order."], "caution": "Some of these results are doubtful; see the notes after them.", "structure": {"cell": {"a": 2.872, "c": 20.126}, "sites": [["Fe", "2a", 0, 0, 0], ["Au", "4e", 0, 0, 0.1975], ["Au", "4e", 0, 0, 0.4096]], "relaxed_in": "r²SCAN", "starting_structure": "a calculated one from the Alexandria database"}, "values": {"sites": null}, "ground_state": {"method": "r²SCAN", "program": "dft", "energy_above_hull_meV_per_atom": 31, "magnetic_order": "ferromagnetic"}, "notes_on_the_results": {"notes": ["The gradients are for atoms at rest. Vzz is the tensor's principal value of largest size, in 10²¹ V/m², and η its asymmetry. C_Q is the size of eQVzz/h, for ¹⁹⁷Au, which has spin 3/2 and Q = +547 mb (Stone, IAEA, INDC(NDS)-0833, 2021). A site's number counts its element's sites in the structure's order. None is given as a value, since a gradient at Au didn't settle.", "At Au1, Vzz = +2.70 along c and η = 0, so ¹⁹⁷Au has C_Q = 35.8 MHz and its NQR line at 17.9 MHz. A coarser mesh of k-points changes it by 7%.", "The gradient at Au2 didn't settle, since its Vzz of about −0.19 changes by 0.09 on a coarser mesh of k-points.", "By Löwdin's projections, Au1's d orbitals hold 9.78 electrons, and dxy + dx²−y² − (dxz + dyz)/2 − dz² is 0.00, with z along the axis of Vzz. These counts move charge from anions to cations, so they compare only between sites with like neighbours, and to about 0.03 electron. A positive imbalance makes Vzz more positive, but uneven p orbitals, which aren't counted, often outweigh it.", "Vzz at other sites: Fe +7.16.", "At another element's site that isn't called unsure, a coarser mesh of k-points may change the gradient by up to a quarter, or by 0.04 × 10²¹ V/m² where it is small."]}, "run_times": {"this_property": ["r²SCAN single point with electric field gradients (5 atoms, 5,400 k-points, spin-polarised, 800 eV cutoff): 69 s on 16 vCPUs (AMD EPYC).", "r²SCAN single point with electric field gradients (5 atoms, 2,304 k-points, spin-polarised, 800 eV cutoff): 1.7 min on 4 vCPUs (AMD EPYC).", "r²SCAN single point (5 atoms, 1,152 k-points, spin-polarised): 62 s on 4 vCPUs (AMD EPYC).", "Together these used 29 vCPU-minutes."]}}